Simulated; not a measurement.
{"formula": "ScFe4Si2", "space_group": "Pnnm", "property": "surface energy and work function", "of": {"face": "(1 1 0)", "terminations": ["Fe, with Fe at 0.17 Å and FeSi at 0.93 Å beneath it as cut", "Si, with 2 Sc at 0.19 Å beneath it as cut"]}, "method": {"name": "r²SCAN on a slab", "program": "dft", "known_error": "In our r²SCAN tests on four faces of Fe and Ni, work functions were 0.25 to 1.0 eV too low, and Fe's mean surface energy matched measurement; other magnets' are untested."}, "notes": ["The slab was started in the crystal's magnetic order, and no other was tried at the face.", "The surface stress is rough: in our test on one face of a metal, it went from 0.8 to 1.9 N/m with the mesh and the thickness.", "The moments are sizes, for each element's outermost atoms, however deep those lie. Each is within a sphere whose radius is about 0.4 of its atom's shortest bond, so a change in that bond at the face changes the value by that alone.", "The cut breaks 31.5 Sc–Fe (2.95 to 3.26 Å), 18.4 Fe–Si (2.31 to 2.75 Å), 7.9 Sc–Si (2.80 to 2.86 Å) and 5.2 Fe–Fe (2.47 Å) bonds per nm², for the two new faces together.", "The slab's two sides differ, so its energy and stress are their means, and any pair of numbers is in the order of the terminations.", "The slab is bare and stoichiometric. A learned potential (PET-OMat) chose its cut and starting positions, from which r²SCAN relaxed it, with its middle held. A reconstruction may have been missed, and no other thickness was tried.", "The remaining notes are on the crystal's structure and ground state.", "r²SCAN puts the magnetic metals Cr, Fe and Co too low in energy beside many of their compounds, so one that has been made can seem unstable, most of all where that element is among its competing phases.", "r²SCAN can give a metal moments that are too large, or that the real one lacks, and can choose the wrong order."], "values": {"mean_surface_energy_J_per_m2": 2.12, "work_function_eV": [3.89, 3.69], "mean_tensile_surface_stress_averaged_over_directions_N_per_m": 1.0, "outer_atoms_move_out_from_slab_middle_A": [{"Fe": -0.1}, {"Si": -0.07}], "moment_within_spheres_of_topmost_atoms_μB": [{"Fe": 2.99}, {"Fe": 2.12}], "their_moment_within_spheres_in_the_crystal_μB": [{"Fe": 2.43}, {"Fe": 2.43}]}, "structure": {"cell": {"a": 6.451, "b": 7.336, "c": 3.899}, "sites": [["Sc", "2a", 0, 0, 0], ["Fe", "4g", 0.1512, 0.3887, 0], ["Fe", "4g", 0.423, 0.151, 0], ["Si", "4g", 0.2641, 0.697, 0]], "relaxed_in": "r²SCAN", "starting_structure": "a calculated one from the Materials Project", "slab": {"atoms": 42, "thickness_A": 14.5, "surface_cell": {"a": 3.9, "b": 9.77, "gamma": 90.0}}}, "ground_state": {"method": "r²SCAN", "program": "dft", "energy_above_hull_meV_per_atom": 21, "magnetic_order": "antiferromagnetic"}, "notes_on_the_results": {"notes": ["The remaining notes are on the crystal's structure and ground state.", "The crystal's relaxation began in space group P4_2/mnm with 14 atoms in the primitive cell, and didn't keep that symmetry."]}, "run_times": {"this_property": ["The learned potential PET-OMat, first guess at the structure, which DFT may not use (14 atoms): 11 s on 4 vCPUs (AMD EPYC).", "The learned potential PET-OMat, screening and relaxations of candidate slabs, 3 runs (at most 96 atoms): from 58 s (1 face) to 3.3 min (14 faces) on 16 vCPUs, summing to 5.3 min.", "r²SCAN relaxation in a fixed cell, 5 runs (spin-polarised, cell with vacuum): from 2.0 min (28 atoms, 50 k-points, 6 steps) to 5.7 min (56 atoms, 30 k-points, 8 steps) on 16 vCPUs (AMD EPYC), summing to 18 min.", "r²SCAN single point, 10 runs (spin-polarised): from 48 s (14 atoms, 1,134 k-points) to 4.5 min (56 atoms, 70 k-points, cell with vacuum) on 16 vCPUs (AMD EPYC), summing to 23 min.", "Together these used 12 vCPU-hours.", "These runs were for 5 cuts of its faces together."]}}